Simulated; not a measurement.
{"formula": "Cu2InBS4", "space_group": "I-4", "property": "band gap's change with temperature", "method": {"name": "the non-adiabatic theory of Allen, Heine and Cardona, with r²SCAN's electrons and harmonic phonons from displaced atoms in a supercell, and a learned potential's thermal expansion", "program": "VASP 6.6.1, with our DFT code for the Born charges, the electronic permittivity and the expansion's effect on the gap; UPET 0.3.1 for the learned potentials; phonopy 4.13.0 to test the phonons; and our own scripts for the force constants, the longest polar waves, Fröhlich's estimate and the expansion", "known_error": "In our tests on tetrahedral group IV, III–V and II–VI semiconductors, 12 slopes near 300 K were typically 12% off measurement, mostly too gentle, and 15 zero-point shifts 40% off (most against the values in Miglio et al., arXiv:2011.12765), mostly too large in size, but other crystals may err far more: in LiH the method missed nearly all of the gap's measured fall from 0 to 300 K."}, "notes": ["Each shift, and each change of the cell, is from the static crystal, whose atoms are at rest. A band edge's shift is positive upward in energy. The edges' wave vectors are the ground state's, and a real or warm crystal may order its valleys otherwise. Excitons, spin–orbit coupling and the phonons' anharmonicity are left out.", "The thermal expansion is by the quasi-harmonic approximation to first order, in the learned potential PET-OMAD, on a structure that the potential relaxed and DFT didn't. Its strains are put on the cell that is given, and DFT gives their effect on the gap.", "Such potentials' expansions are typically 10 to 20% off measurement, and sometimes far more, and they often err on which axis expands more.", "The phonons were calculated in one supercell, of 64 atoms and with one wave vector for its electrons, and interpolated to a mesh of 14×14×14, with a correction for longer polar waves.", "The interpolation has the atoms' dipoles but not their quadrupoles, which overstates the piezoelectric coupling to sound, and can steepen the gap's fall by a few hundredths of a meV/K.", "The real gap of some compounds of Cu widens with warming. If this is such a crystal, even the slope's sign may be wrong. After our tests, and with our DFT code, this method gave PbTe +0.03 meV/K in all and −0.08 at a fixed lattice, against a measured +0.3 to +0.5 (quoted in arXiv:1809.02643).", "Fröhlich's binding, αħω, is what the field of the polar phonons alone would give a carrier at its band edge, and is only for comparison. Its mass is the square of the mean of √m over directions and over the edge's bands, a polar phonon's energy from the edge.", "A band edge's k is in the reciprocal vectors of the cell that is given.", "The gap at 300 K is the ground state's gap plus the shift, so it has that gap's error.", "The remaining notes are on the crystal's structure and ground state.", "r²SCAN puts Cu's and Ag's filled d levels too high, so such a compound's gap is typically 0.6 to 1.1 eV too narrow, and can close."], "caution": "Some of these results are doubtful; see the notes after them.", "structure": {"cell": {"a": 5.22, "c": 10.254}, "sites": [["Cu", "2a", 0, 0, 0], ["Cu", "2c", 0, 0.5, 0.25], ["In", "2b", 0, 0, 0.5], ["B", "2d", 0, 0.5, 0.75], ["S", "8g", 0.2026, 0.2654, 0.8565]], "relaxed_in": "r²SCAN", "starting_structure": "a calculated one, made by putting other elements into a structure from the Materials Project or the Crystallography Open Database and relaxing it with the learned potential PET-OMat"}, "values": {"slope_at_300_K_meV_per_K": -0.45, "zero_point_shift_meV": -125, "shift_at_300_K_meV": -209, "change_from_0_to_300_K_meV": -84, "band_gap_at_300_K_in_r²SCAN_eV": 1.35, "by_vibrations_at_a_fixed_lattice": {"slope_at_300_K_meV_per_K": -0.32, "zero_point_shift_meV": -88, "shift_at_300_K_meV": -149}, "by_thermal_expansion": {"slope_at_300_K_meV_per_K": -0.13, "zero_point_shift_meV": -38, "shift_at_300_K_meV": -60}, "valence_edge_at_a_fixed_lattice": {"at": "a point near k = (0.02, 0.55, 0)", "slope_at_300_K_meV_per_K": 0.11, "zero_point_shift_meV": 39, "shift_at_300_K_meV": 58}, "conduction_edge_at_a_fixed_lattice": {"at": "Γ", "slope_at_300_K_meV_per_K": -0.22, "zero_point_shift_meV": -49, "shift_at_300_K_meV": -91}, "frohlich_coupling": {"hole": 0.7, "electron": 0.32}, "frohlich_binding_meV": {"hole": 25, "electron": 11}, "frohlich_mass_m_e": {"hole": 1.1, "electron": 0.23}, "mean_electronic_permittivity": 7.7, "mean_static_permittivity": 10.3, "mean_polar_phonon_meV": 36, "mean_phonon_meV": 32, "rms_displacement_along_one_axis_pm": {"B": {"0 K": 5.9, "300 K": 8.4}, "S": {"0 K": 4.8, "300 K": 8.3}, "Cu": {"0 K": 5.3, "300 K": 11.7}, "In": {"0 K": 3.9, "300 K": 9.2}}, "volume_change_in_a_learned_potential_percent": {"0 K": 0.67, "300 K": 1.08}, "axes_change_at_300_K_in_a_learned_potential_percent": {"a": 0.66, "c": -0.25}}, "ground_state": {"method": "r²SCAN", "program": "our DFT code", "energy_above_hull_meV_per_atom": 27, "band_gap_eV": 1.56, "magnetic_order": "none"}, "notes_on_the_results": {"notes": ["A second learned potential, PET-MAD, gives its own expansion, likewise of a structure that it relaxed, which moves the gap by −39 meV at 0 K and −69 meV at 300 K, with a slope of −0.164 meV/K.", "Halving that mesh moves the shifts at 0 and 300 K by 9 and 1 meV, and the slope by 0.03 meV/K.", "Another valley lies close to the valence edge, and may shift differently.", "In VASP's runs for the vibrations, the gap between the wave vectors of the ground state's edges is 1.57 eV before any shift."]}, "run_times": {"this_property": ["Our DFT code, r²SCAN single point, 8 runs (8 atoms): from 7 s (5×5×5 k-mesh) to 11 s (245 k-points) on 4 vCPUs (Intel Xeon), summing to 71 s.", "Our DFT code, r²SCAN DFPT permittivity and Born charges with their ground state (8 atoms, 5×5×5 k-mesh, 6×6×6 k-mesh for the field's response in a reduced basis): 79 s on 16 vCPUs (Intel Xeon).", "The learned potential PET-OMAD, relaxation, and quasi-harmonic phonons in supercells (8-atom unit cell): 2.4 min on 4 vCPUs (AMD EPYC).", "Our DFT code, r²SCAN single point with band energies, 10 runs (8 atoms, 75 k-points): from 4 s (bands at 1 k-point) to 22 s (bands at 26 k-points) on 4 vCPUs (Intel Xeon), summing to 99 s.", "The learned potential PET-MAD, relaxation, and quasi-harmonic phonons in supercells (8-atom unit cell): 2.9 min on 4 vCPUs (AMD EPYC)."]}}